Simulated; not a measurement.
{"formula": "GdYb3V4O16", "space_group": "C222", "property": "orbital make-up of the electronic states", "method": {"name": "r²SCAN, with Löwdin's projections of the states", "program": "our DFT code", "known_error": "In our tests on 61 crystals, our DFT code and VASP agreed within 0.05 eV on a centre and 1 point on a share nine times in ten, but another choice of orbitals often changes a share by 10 to 60% of itself, and typically moves a centre by 0.1 eV, or by 0.3 for an early metal's d and 0.7 for a metal's p."}, "notes": ["Our DFT code projects the states on free atoms' orbitals, made orthogonal by Löwdin's method, and our own script averages over energy, so counts and shares are approximate.", "A shell's centre is the mean energy of the middle 80% of its filled states, over all its element's atoms, and its marks are the means around their 10% and 90% points. Its count includes its share of the bonds, so a formally empty shell has one too.", "What a shell has below the lowest energy that is counted, as in the 2s bands of N, O and F, is left out, so its count can be short.", "r²SCAN puts Gd's filled 4f states about 3 eV too high, and its empty ones too low.", "Energies are from the valence-band top, and states are counted down to −12 eV. A shell may have gaps between its marks, so its centre is a mean and needn't be a level. Weight in a distant band can pull a mark far out, and the centre too.", "The shares of the highest filled and the lowest empty state are means over any states that are degenerate with them. Those within 0.3 eV can differ, since a flatter band nearby can outweigh that state.", "The rest of the states lies in shells that aren't named, such as most elements' outer s, or in no orbital, as between the atoms. Most metals' empty p shells aren't projected on, so their neighbours' counts and shares take in part of that weight.", "The d shells of Gd and Yb are wide enough to take in part of the neighbours' states, so their weight in the filled states can be too high.", "These states are calculated without spin–orbit coupling, which would split Gd 4f and Yb 4f.", "The remaining notes are on the crystal's structure and ground state.", "r²SCAN binds trivalent Yb too weakly, by about 0.6 eV for each Yb atom beyond its usual error, and divalent YbCl₂ by 0.4, in our tests against measurement. It also puts Yb's filled 4f levels too high, which narrows the gap of a compound of divalent Yb or closes it.", "Beside the open 4f shell of trivalent Ce, Eu or Yb, the gap in r²SCAN usually opens at the 4f levels, and was 4 to 8 times too narrow in our tests on five oxides.", "With spin–orbit coupling a gap in r²SCAN is usually too narrow, so it needn't be nearer the real one than the gap without.", "r²SCAN can choose the wrong magnetic order, or give one to a crystal that really has none."], "caution": "The crystal's structure or ground state is in some doubt; see the notes after the results.", "structure": {"cell": {"a": 6.256, "b": 10.004, "c": 10.03}, "sites": [["Gd", "2a", 0, 0, 0], ["Yb", "2c", 0.5, 0, 0.5], ["Yb", "4k", 0.25, 0.25, 0.2521], ["V", "2b", 0, 0.5, 0], ["V", "2d", 0, 0, 0.5], ["V", "4k", 0.25, 0.25, 0.7447], ["O", "8l", 0.0743, 0.1588, 0.8372], ["O", "8l", 0.0745, 0.3436, 0.6538], ["O", "8l", 0.1717, 0.406, 0.0933], ["O", "8l", 0.1744, 0.0927, 0.4072]], "relaxed_in": "r²SCAN", "starting_structure": "a guess, made by putting other elements into another crystal's structure, and relaxing or resizing it with learned potentials"}, "values": {"filled_shells": {"Gd 5d": {"electrons_per_atom": 1.1, "centre_eV": -2.81, "lower_mark_eV": -4.0, "upper_mark_eV": -1.1}, "Gd 4f": {"electrons_per_atom": 7.1, "centre_eV": -1.98, "lower_mark_eV": -2.6, "upper_mark_eV": -1.3}, "Yb 5d": {"electrons_per_atom": 1.1, "centre_eV": -2.91, "lower_mark_eV": -4.0, "upper_mark_eV": -1.2}, "Yb 4f": {"electrons_per_atom": 13.0, "centre_eV": -1.31, "lower_mark_eV": -2.4, "upper_mark_eV": -0.2}, "V 3d": {"electrons_per_atom": 2.9, "centre_eV": -3.25, "lower_mark_eV": -4.1, "upper_mark_eV": -1.9}, "O 2p": {"electrons_per_atom": 4.8, "centre_eV": -2.19, "lower_mark_eV": -3.9, "upper_mark_eV": -0.6}}, "shares_within_0.3_eV_of_the_valence_band_top_percent": {"Yb 4f": 66, "O 2p": 32, "V 3d": 1, "the rest": 1}, "shares_within_0.3_eV_of_the_conduction_band_bottom_percent": {"Yb 4f": 94, "O 2p": 4, "V 3d": 1, "the rest": 1}, "shares_of_the_highest_filled_state_percent": {"Yb 4f": 66, "O 2p": 33, "the rest": 1}, "shares_of_the_lowest_empty_state_percent": {"Yb 4f": 95, "O 2p": 3, "V 3d": 1, "the rest": 1}, "other_spins_edge_below_the_valence_band_top_eV": 0.21, "other_spins_edge_above_the_conduction_band_bottom_eV": 2.25, "top_and_bottom_have_opposite_spins": false}, "ground_state": {"method": "r²SCAN", "program": "our DFT code", "energy_above_hull_meV_per_atom": 0, "magnetic_order": "ferromagnetic", "kind_of_order_is_decided_in_this_method": false}, "notes_on_the_results": {"notes": ["The remaining notes are on the crystal's structure and ground state.", "The magnetic order is undecided, since the lowest states are too close to rank with confidence."]}, "run_times": {"this_property": ["Our DFT code, r²SCAN single point with density of states (24 atoms, 108 k-points, 726-point k-mesh for the density of states, spin-polarised): 8.3 min on 16 vCPUs (Intel Xeon)."]}}